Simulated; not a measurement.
{"formula": "LiNbS2", "space_group": "P6_3/mmc", "property": "Seebeck coefficient against doping and temperature", "of": {"carriers": "electrons"}, "method": {"name": "Boltzmann equation at a constant relaxation time, on r²SCAN's bands with spin–orbit coupling", "program": "The DFT code and BoltzTraP2 26.3.1", "known_error": "In our tests on 18 doped crystals with gaps under 1 eV in r²SCAN, it missed 76 measured coefficients by 24 μV/K in the median, and nine in ten by under 100. Our checks add no k-points between the lines that a note describes, so a value can occasionally be off by several times what they show, above all where many bands cross near an edge, as in a supercell."}, "notes": ["Each mass is that of one parabolic band with as many electrons and the same conductivity or Seebeck coefficient. Those are of the electrons alone, and count the undoped crystal's own among them.", "The values without an axis are for grains of all orientations side by side.", "While one sign of carrier conducts, the coefficient depends on how the relaxation time changes with energy, and not on its length. The second set of values has scattering in proportion to the density of states, which in doped crystals missed measurements by more, nearly always falling short, and sometimes had the wrong sign.", "Doping only moves the Fermi level in the static crystal's bands, which is crude at 10²¹ per cm³. Phonon drag and polarons are left out, and whether the crystal can be so doped or so heated isn't calculated."], "caution": "Some of these results are doubtful; see the notes after them.", "structure": {"cell": {"a": 3.371, "c": 12.891}, "sites": [["Li", "2a", 0, 0, 0], ["Nb", "2b", 0, 0, 0.25], ["S", "4f", "1/3", "2/3", 0.1281]], "relaxed_in": "r²SCAN", "starting_structure": "a measured one from the Crystallography Open Database"}, "values": {"net_doping_per_cm3": [1e+18, 1e+19, 1e+20, 1e+21], "seebeck_coefficient_microvolt_per_K": {"300 K": [-584, -386, -198, -66], "600 K": [-679, -483, -288, -121], "900 K": [-310, -527, -344, -163]}, "seebeck_coefficient_with_scattering_by_density_of_states_microvolt_per_K": {"300 K": [-532, -335, -150, -25], "600 K": [-606, -421, -228, -66], "900 K": [282, -394, -278, -101]}, "seebeck_coefficient_by_axis_microvolt_per_K": {"a": {"300 K": [-583, -386, -197, -64], "600 K": [-677, -481, -287, -121], "900 K": [-257, -527, -346, -168]}, "c": {"300 K": [-585, -388, -200, -68], "600 K": [-681, -485, -290, -120], "900 K": [-391, -528, -341, -156]}}, "conductivity_over_relaxation_time_1e18_per_ohm_m_s": {"300 K": [0.045, 0.45, 4.4, 37], "600 K": [0.04, 0.4, 3.9, 35], "900 K": [0.075, 0.36, 3.5, 31]}, "conductivity_over_relaxation_time_by_axis_1e18_per_ohm_m_s": {"a": {"300 K": [0.039, 0.39, 3.8, 32], "600 K": [0.035, 0.35, 3.4, 29], "900 K": [0.068, 0.31, 3.0, 27]}, "c": {"300 K": [0.056, 0.56, 5.5, 49], "600 K": [0.051, 0.51, 5.0, 45], "900 K": [0.087, 0.45, 4.4, 40]}}, "undoped_seebeck_coefficient_microvolt_per_K": {"600 K": -19, "900 K": -6}, "undoped_seebeck_coefficient_with_scattering_by_density_of_states_microvolt_per_K": {"600 K": 582, "900 K": 411}, "undoped_seebeck_coefficient_by_axis_microvolt_per_K": {"a": {"600 K": 65, "900 K": 54}, "c": {"600 K": -167, "900 K": null}}, "undoped_conductivity_over_relaxation_time_1e18_per_ohm_m_s": {"600 K": 0.0027, "900 K": 0.069}, "undoped_conductivity_over_relaxation_time_by_axis_1e18_per_ohm_m_s": {"a": {"600 K": 0.0026, "900 K": 0.066}, "c": {"600 K": 0.0029, "900 K": 0.074}}, "undoped_carriers_of_each_sign_per_cm3": {"600 K": 3.1e+16, "900 K": 8.6e+17}, "fermi_level_above_the_conduction_band_bottom_eV": {"300 K": [-0.11, -0.05, 0.02, 0.16], "600 K": [-0.28, -0.16, -0.04, 0.14], "900 K": [-0.45, -0.3, -0.11, 0.1]}, "conductivity_mass_in_electron_masses": {"300 K": [0.63, 0.63, 0.64, 0.75], "600 K": [0.7, 0.7, 0.71, 0.81], "900 K": [0.8, 0.8, 0.81, 0.9]}, "seebeck_mass_in_electron_masses": {"300 K": [2.0, 2.0, 2.0, 2.3], "600 K": [2.1, 2.1, 2.2, 2.3], "900 K": [2.2, 2.2, 2.2, 2.3]}, "highest_power_factor_over_relaxation_time_1e10_W_per_m_K2_s": {"300 K": 19, "600 K": 51, "900 K": 83}, "doping_at_that_power_factor_per_cm3": {"300 K": 3e+20, "600 K": 7e+20, "900 K": 1e+21}, "seebeck_coefficient_at_that_power_factor_microvolt_per_K": {"300 K": -129, "600 K": -142, "900 K": -163}, "gap_of_these_bands_eV": 0.82}, "ground_state": {"method": "r²SCAN", "program": "dft", "energy_above_hull_meV_per_atom": 0, "magnetic_order": "none"}, "notes_on_the_results": {"notes": ["The undoped crystal's own electrons and holes change the coefficient by 10 μV/K or more up to 10¹⁹ per cm³ at 900 K, and the second set's often at heavier doping and lower temperature too. Those values hang on the gap, and on giving electrons and holes the same relaxation time. r²SCAN usually makes a gap too narrow. HSE06 gives these bands a gap of 1.14 eV.", "The bands have a gap of 0.82 eV, against a gap of 0.82 eV without spin–orbit coupling.", "The sums count the calculated bands' states within 1.2 eV of the band edges, with BoltzTraP2's limit on the Fermi function's argument (fd._FD_XMAX) set to 60. For the second set, our script finds the mean squared velocity at each energy in bins of 0.005 meV, on up to eight randomly shifted k-meshes.", "BoltzTraP2 interpolated the bands from 312 k-points that symmetry leaves distinct, and misses further points near the edges by about 1 meV. The crystal's lattice planes lie up to 12.9 Å apart, so each k-point near a band edge was put on a line of 12 across the zone, at right angles to those planes. As a check, the sums were repeated with lines of half as many, and with a Fourier series that is smoother from one line to the next, each time with other random shifts. That changes the given tables of Seebeck coefficients and conductivities by 5% or less, with a coefficient's size taken as at least 86 μV/K and at most 500. Any that it changes by over 5%, or doesn't give, is null, as is an axis's coefficient wherever its conductivity is. So is any mass or power factor that rests on one, or itself changes by over 10%, or whose best doping isn't settled.", "The undoped values hang on the gap, and the coefficient above all on the assumption that electrons and holes have the same relaxation time. At 600 and 900 K the two sets disagree even in its sign, so the bands alone don't settle it. At 600 K they hold only for a perfect crystal, since a real one's defects can outnumber so few carriers. At 300 K so few carriers cross the gap that they aren't given.", "The highest power factor is sought among the dopings of 10¹⁷ to 10²¹ per cm³ that give the coefficient the carriers' own sign, and leave the Fermi level within 0.5 eV of the gap. At 900 K it is still rising at one of those limits.", "The remaining notes are on the crystal's structure and ground state.", "At its size, the gap in r²SCAN is typically 20 to 40% too narrow, by our tests, and can be under half the real one."]}, "run_times": {"this_property": ["r²SCAN+SOC single point with band energies, 3 runs (8 atoms, 243 k-points): from 7 s (bands at 17 k-points) to 12 s (bands at 32 k-points) on 16 vCPUs (AMD EPYC), summing to 30 s.", "r²SCAN+SOC single point with band energies (8 atoms, 243 k-points, bands at 205 k-points): 36 s on 4 vCPUs (AMD EPYC).", "BoltzTraP2, band interpolation and Boltzmann transport, 3 runs (8 atoms, 10 bands): from 19 s (210 irreducible k-points) to 24 s (312 irreducible k-points) on 4 vCPUs (AMD EPYC), summing to 63 s.", "Together these used 15 vCPU-minutes."]}}